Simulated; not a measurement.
{"formula": "MnSO4", "space_group": "Pnma", "property": "orbital make-up of the electronic states", "method": {"name": "r²SCAN+U (U = 1.7 eV on Mn), with Löwdin's projections of the states", "program": "our DFT code", "known_error": "In our tests on eleven compounds of Cr to Ni, VASP's U, which acts on other orbitals than our DFT code's, gave the d states 1 to 9 points more of the valence edge, in one made the lowest empty state another band's, and moved the d states' centre up by up to 0.4 eV and the anion's p down by up to 0.6 in the five where those were compared, while another choice of orbitals often changes a share by 10 to 60% of itself."}, "notes": ["Our DFT code projects the states on free atoms' orbitals, made orthogonal by Löwdin's method, and our own script averages over energy, so counts and shares are approximate.", "A shell's centre is the mean energy of the middle 80% of its filled states, over all its element's atoms, and its marks are the means around their 10% and 90% points. Its count includes its share of the bonds, so a formally empty shell has one too.", "What a shell has below the lowest energy that is counted, as in the 2s bands of N, O and F, is left out, so its count can be short.", "Energies are from the valence-band top, and states are counted down to −12 eV. A shell may have gaps between its marks, so its centre is a mean and needn't be a level. Weight in a distant band can pull a mark far out, and the centre too.", "The U lowers the filled states of the shell that it acts on and raises the empty ones, so these figures depend on its size.", "The shares of the highest filled and the lowest empty state are means over any states that are degenerate with them. Those within 0.3 eV can differ, since a flatter band nearby can outweigh that state.", "The remaining notes are on the crystal's structure and ground state.", "In our tests on oxides of divalent Mn or Ni, the gap in r²SCAN with a U was mostly too narrow, by up to 1.8 eV.", "r²SCAN+U can choose the wrong magnetic order, or give one to a crystal that really has none."], "caution": "Some of these results are doubtful; see the notes after them.", "values": {"filled_shells": {"Mn 3d": {"electrons_per_atom": 5.1, "centre_eV": -2.18, "lower_mark_eV": -4.9, "upper_mark_eV": -0.4}, "S 3p": {"electrons_per_atom": 1.2, "centre_eV": -7.33, "lower_mark_eV": -8.1, "upper_mark_eV": -4.3}, "O 2p": {"electrons_per_atom": 5.0, "centre_eV": -4.11, "lower_mark_eV": -8.1, "upper_mark_eV": -1.4}}, "shares_within_0.3_eV_of_the_valence_band_top_percent": {"Mn 3d": 55, "O 2p": 39, "S 3p": 1, "the rest": 5}, "shares_within_0.3_eV_of_the_conduction_band_bottom_percent": {"Mn 3d": 34, "O 2p": 2, "S 3p": 1, "the rest": 63}, "shares_of_the_highest_filled_state_percent": {"Mn 3d": 51, "O 2p": 45, "the rest": 4}, "shares_of_the_lowest_empty_state_percent": {"Mn 3d": 13, "O 2p": 1, "S 3p": 1, "the rest": 84}}, "structure": {"cell": {"a": 8.852, "b": 6.98, "c": 4.832}, "sites": [["Mn", "4a", 0, 0, 0], ["S", "4c", 0.1796, 0.25, 0.4838], ["O", "4c", 0.1264, 0.25, 0.7759], ["O", "4c", 0.349, 0.25, 0.4734], ["O", "8d", 0.1272, 0.0747, 0.3469]], "relaxed_in": "r²SCAN+U (U = 1.7 eV on Mn)", "starting_structure": "a calculated one from the Open Quantum Materials Database"}, "ground_state": {"method": "r²SCAN+U", "program": "our DFT code", "energy_above_hull_meV_per_atom": 0, "magnetic_order": "antiferromagnetic"}, "notes_on_the_results": {"notes": ["The rest of the states lies in shells that aren't named, such as most elements' outer s, or in no orbital, as between the atoms. At the conduction-band bottom it is so large that the named shells are a poor description. Most metals' empty p shells aren't projected on, so their neighbours' counts and shares take in part of that weight.", "The remaining notes are on the crystal's structure and ground state.", "In rougher runs, whose k-points may differ, another magnetic order has nearly the lowest one's energy, and a gap in r²SCAN+U that is about 0.4 eV narrower."]}, "run_times": {"this_property": ["Our DFT code, r²SCAN+U single point with density of states (24 atoms, 60 k-points, 672-point k-mesh for the density of states, spin-polarised): 66 s on 16 vCPUs (AMD EPYC)."]}}